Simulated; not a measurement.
{"formula": "Zn2Fe3VO8", "space_group": "C2/m", "property": "surface energy and band edges", "of": {"face": "(1 1 0)", "terminations": ["Zn, with 4 O at 0.70 Å beneath it as cut", "Fe, with Zn at 0.61 Å beneath it as cut"]}, "method": {"name": "r²SCAN+U (U = 2.5 eV on Fe and 1 eV on V) on a slab", "program": "dft"}, "notes": ["The cut breaks 9.8 Fe–O (2.02 to 2.03 Å) and 6.5 Zn–O (1.96 Å) bonds per nm², for the two new faces together.", "The slab's two sides differ, so its energy and stress are their means, and any pair of numbers is in the order of the terminations.", "The slab is bare and stoichiometric. A learned potential (PET-OMat) chose its cut and starting positions, from which r²SCAN+U relaxed it, with its middle held.", "The remaining notes are on the crystal's structure and ground state.", "In our tests on oxides, the gap in r²SCAN with a U missed measured ones by 0.5 eV on average, and was about as often too wide as too narrow.", "r²SCAN+U can choose the wrong magnetic order, or give one to a crystal that really has none.", "With a U, an order of the d orbitals can distort a crystal far more than it really does."], "caution": "Some of these results are doubtful; see the notes after them.", "values": {"mean_surface_energy_J_per_m2": null, "ionisation_energy_eV": null, "electron_affinity_eV": null}, "structure": {"cell": {"a": 10.323, "b": 5.95, "c": 5.955, "beta": 124.81}, "sites": [["Zn", "4i", 0.3736, 0, 0.1227], ["Fe", "2a", 0, 0, 0], ["Fe", "4f", 0.25, 0.25, 0.5], ["V", "2c", 0, 0, 0.5], ["O", "4i", 0.238, 0, 0.2571], ["O", "4i", 0.2421, 0, 0.7215], ["O", "8j", 0.0087, 0.2288, 0.2628]], "relaxed_in": "r²SCAN+U (U = 2.5 eV on Fe and 1 eV on V)", "starting_structure": "a guess, made by putting other elements into another crystal's structure, and relaxing or resizing it with learned potentials", "slab": {"atoms": 84, "thickness_A": 29.3, "surface_cell": {"a": 5.95, "b": 5.96, "gamma": 60.0}}}, "ground_state": {"method": "r²SCAN+U", "program": "dft", "energy_above_hull_meV_per_atom": 0, "magnetic_order": "antiferromagnetic", "kind_of_order_is_decided_in_this_method": false}, "notes_on_the_results": {"notes": ["Those differ slightly, which adds to the error of any difference between the runs, and can by itself fail a check.", "The slab, or the cell that it's set against, may not have kept the crystal's state of spins and orbitals, since the slab has under a quarter of that cell's gap. So its figures are unreliable, and none is given as a value.", "In the slab's middle, the orbitals that have a U started from the crystal's own filling. Near its faces they went on from a thinner slab's, which had started from that too. The free atoms were slightly shaken. Some or all of the outer Fe and V ions ended in another filling than the crystal's. The outer ions' other fillings weren't searched, and one may lie lower.", "The remaining notes are on the crystal's structure and ground state.", "The crystal's structure is within 0.1 Å of space group R-3m.", "The crystal's relaxation began in space group R-3m with 14 atoms in the primitive cell, and didn't keep that symmetry.", "The magnetic order is undecided, since the lowest states are too close to rank with confidence.", "The gap depends on the order: in r²SCAN+U and on the same k-points, another state, with a net moment of 13.0 μB per formula unit, has a gap that is 0.40 eV narrower."], "on_the_method": {"known_error": "None applies, since it gives no value."}}, "run_times": {"this_property": ["The learned potential PET-OMat, first guess at the structure, which DFT may not use (28 atoms): 9 s on 4 vCPUs (AMD EPYC).", "The learned potential PET-OMat, screening and relaxations of candidate slabs, 4 runs: from 80 s (at most 96 atoms, 1 face) to 7.9 min (at most 200 atoms, 6 faces) on 16 vCPUs (AMD EPYC), summing to 18 min.", "r²SCAN+U single point, 14 runs (spin-polarised): from 34 s (28 atoms, 105 k-points) to 46 min (140 atoms, 15 k-points, cell with vacuum) on 16 vCPUs, summing to 2.5 h.", "r²SCAN+U single point (140 atoms, 60 k-points, spin-polarised, cell with vacuum): 2.4 h on 32 vCPUs (Intel Xeon).", "r²SCAN+U relaxation in a fixed cell, 10 runs (spin-polarised): from 2.2 min (28 atoms, 120 k-points, 6 steps) to 53 min (84 atoms, 49 k-points, cell with vacuum, 9 steps) on 16 vCPUs, summing to 2.0 h.", "r²SCAN+U single point with band energies, 2 runs (spin-polarised): 19 s (28 atoms, 64 k-points, bands at 1 k-point) and 13 min (140 atoms, 15 k-points, bands at 22 k-points, cell with vacuum) on 16 vCPUs (AMD EPYC).", "r²SCAN+U single point with band energies (28 atoms, 24 k-points, bands at 1 k-point, spin-polarised): 30 s on 4 vCPUs (AMD EPYC).", "HSE06 single point with band energies (28 atoms, 24 k-points, bands at 2 k-points, spin-polarised): 1.7 min on 16 vCPUs (AMD EPYC).", "HSE06 single point, with its SCF unconverged, 2 runs (84 atoms, 6 k-points, spin-polarised, cell with vacuum): 52 to 64 min each on 32 vCPUs (Intel Xeon).", "HSE06 single point, with its SCF unconverged (56 atoms, 16 k-points, spin-polarised, cell with vacuum): 42 min on 16 vCPUs (Intel Xeon).", "r²SCAN+U single point, 2 runs (spin-polarised, cell with vacuum): 2.1 h (140 atoms, 15 k-points) and 4.4 h (84 atoms, 100 k-points) on 32 vCPUs.", "r²SCAN+U single point (84 atoms, 25 k-points, spin-polarised, cell with vacuum): 3.7 h on 16 vCPUs (Intel Xeon).", "r²SCAN+U single point, out of memory, 3 runs (spin-polarised, cell with vacuum): from 13 s (84 atoms, 25 k-points) to 2.4 min (140 atoms, 50 k-points) on 32 vCPUs (Intel Xeon), summing to 3.0 min.", "r²SCAN+U single point, with its SCF unconverged (84 atoms, 25 k-points, spin-polarised, cell with vacuum): 3.4 h on 16 vCPUs (AMD EPYC).", "r²SCAN+U single point, with its SCF unconverged (84 atoms, 100 k-points, spin-polarised, cell with vacuum): 9.4 h on 32 vCPUs (Intel Xeon).", "HSE06 single point, unfinished (56 atoms, 16 k-points, spin-polarised, cell with vacuum): 20 h on 16 vCPUs (Intel Xeon).", "Together these used 1170 vCPU-hours.", "These runs were for 5 cuts of its faces together."]}}